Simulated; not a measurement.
{"formula": "CaFeGe2O6", "space_group": "C2/c", "property": "refractive index and optical absorption", "method": {"name": "r²SCAN+U by independent particles, moved to HSE06's gap, without excitons, local fields, phonons or spin–orbit coupling", "program": "dft", "known_error": "We have no test on magnets, and in our tests on 54 other crystals with direct gaps over 1.2 eV, it missed the refractive index measured below the gap by 3% on average."}, "notes": ["In a magnet one shift for all transitions is crude, and those within an ion's own shell, which colour many such crystals, are missing.", "The onsets share the error of HSE06's gap. In our tests on 44 magnetic insulators of 3d metals, HSE06 missed the measured gap, mostly an edge of absorption, by 0.7 eV on average, and was usually too wide.", "The remaining notes are on the crystal's structure and ground state.", "In our tests on oxides, the gap in r²SCAN with a U missed measured ones by 0.5 eV on average, and was about as often too wide as too narrow.", "r²SCAN+U can choose the wrong magnetic order, or give one to a crystal that really has none."], "structure": {"cell": {"a": 10.188, "b": 9.056, "c": 5.434, "beta": 103.83}, "sites": [["Ca", "4e", 0, 0.1948, 0.25], ["Fe", "4e", 0, 0.588, 0.25], ["Ge", "8f", 0.2139, 0.0985, 0.7714], ["O", "8f", 0.1116, 0.4053, 0.142], ["O", "8f", 0.1323, 0.258, 0.652], ["O", "8f", 0.1427, 0.0332, 0.0234]], "relaxed_in": "r²SCAN+U (U = 2.5 eV on Fe)", "starting_structure": "a calculated one from the Materials Project"}, "values": {"refractive_index_at_long_wavelengths": 1.86, "electronic_permittivity": 3.45, "refractive_index_at_589_nm": 1.9, "refractive_index_at_589_nm_by_polarisation": {"at 20° from c": 1.87, "along b": 1.88, "at 34° from a": 1.94}, "birefringence_at_long_wavelengths": 0.056, "birefringence_at_589_nm": 0.066, "abbe_number": null, "onset_of_direct_absorption_at_1_per_μm_eV": 3.69, "onset_above_band_gap_eV": 1.7, "onset_of_direct_absorption_at_10_per_μm_eV": 5.08, "direct_absorption_at_589_nm_per_μm": 0, "efficiency_of_an_ideal_solar_cell_0.5_μm_thick_by_direct_absorption_percent": 2.8}, "ground_state": {"method": "r²SCAN+U", "program": "dft", "energy_above_hull_meV_per_atom": 6, "magnetic_order": "antiferromagnetic"}, "notes_on_the_results": {"notes": ["Every transition is moved up by 0.50 eV, which makes the least direct gap 1.99 eV, as in HSE06. That is also its band gap, to within 0.02 eV.", "The transition across r²SCAN+U's least direct gap is forbidden or nearly so: its Kane energy 2|p|²/m is under 0.01 eV. The first transition at that point whose mean Kane energy is 1 eV or more lies 2.70 eV higher.", "Direct absorption that is under 1 per μm, but can still matter in a thick piece, begins at the least direct gap of 1.99 eV.", "Some polarisation reaches 1 per μm at 3.38 eV, and at 4.06 eV all of them do, a spread of 0.68 eV.", "The mean index rises by 0.0315 from 656 to 486 nm, for an Abbe number of 28.5, which doesn't count, since the crystal absorbs at or near those wavelengths.", "Sunlight (AM1.5G) offers 15.0 mA/cm² above the band gap of 1.98 eV, of which a film 500 nm thick on a mirror, with no reflection at its front, absorbs 1.8. With only the radiative loss of a perfect absorber with that gap, a film's efficiency would be 2.8%."]}, "run_times": {"this_property": ["HSE06 single point with band energies, 2 runs (40 atoms, 16 k-points, bands at 1 k-point, spin-polarised): 4.3 to 9.3 min each on 32 vCPUs.", "PBEsol+U single point, 2 runs (40 atoms, 6 k-points, spin-polarised): 34 to 66 s each on 4 vCPUs (AMD EPYC).", "PBEsol+U search for the lowest filling of the orbitals (40 atoms, 6 k-points, spin-polarised, light settings): 3.2 min on 4 vCPUs (AMD EPYC).", "r²SCAN+U single point with independent-particle optics, 2 runs (40 atoms, 80 k-points, spin-polarised): 3.0 min (1 k-point for the optics, 90 empty bands) and 91 min (149 empty bands) on 16 vCPUs (Intel Xeon).", "Together these used 33 vCPU-hours."]}}